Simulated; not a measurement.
{"formula": "LiPuF6", "space_group": "R-3", "property": "orbital make-up of the electronic states", "method": {"name": "r²SCAN+U (U = 1 eV on Pu), with Löwdin's projections of the states", "program": "dft", "known_error": "We haven't tested it with a U on an f shell, and without a U another choice of orbitals often changes a share by 10 to 60% of itself, and typically moves a centre by 0.1 eV, or by 0.3 for an early metal's d and 0.7 for a metal's p."}, "notes": ["The DFT code projects the states on free atoms' orbitals, made orthogonal by Löwdin's method, and our own script averages over energy, so counts and shares are approximate.", "A shell's centre is the mean energy of the middle 80% of its filled states, over all its element's atoms, and its marks are the means around their 10% and 90% points. Its count includes its share of the bonds, so a formally empty shell has one too.", "What a shell has below the lowest energy that is counted, as in the 2s bands of N, O and F, is left out, so its count can be short.", "Energies are from the valence-band top, and states are counted down to −12 eV. A shell may have gaps between its marks, so its centre is a mean and needn't be a level. Weight in a distant band can pull a mark far out, and the centre too.", "The U lowers the filled states of the shell that it acts on and raises the empty ones, so these figures depend on its size.", "In reality the 5f states of Pu are much changed by spin–orbit coupling and by correlation, which are left out, so their figures are only a rough guide.", "The shares of the highest filled and the lowest empty state are means over any states that are degenerate with them. Those within 0.3 eV can differ, since a flatter band nearby can outweigh that state.", "The rest of the states lies in shells that aren't named, such as most elements' outer s, or in no orbital, as between the atoms. Most metals' empty p shells aren't projected on, so their neighbours' counts and shares take in part of that weight.", "The d shell of Pu is wide enough to take in part of the neighbours' states, so its weight in the filled states can be too high.", "The remaining notes are on the crystal's structure and ground state.", "r²SCAN+U can choose the wrong magnetic order, or give one to a crystal that really has none."], "caution": "The crystal's structure or ground state is in some doubt; see the notes after the results.", "structure": {"cell": {"a": 5.173, "c": 14.263}, "sites": [["Li", "3a", 0, 0, 0], ["Pu", "3b", 0, 0, 0.5], ["F", "18f", 0.0073, 0.3663, 0.7494]], "relaxed_in": "r²SCAN+U (U = 1 eV on Pu)", "starting_structure": "a calculated one from the Alexandria database"}, "values": {"filled_shells": {"Pu 6d": {"electrons_per_atom": 1.2, "centre_eV": -3.03, "lower_mark_eV": -3.8, "upper_mark_eV": -2.2}, "Pu 5f": {"electrons_per_atom": 4.4, "centre_eV": -1.51, "lower_mark_eV": -2.9, "upper_mark_eV": -0.1}, "F 2p": {"electrons_per_atom": 5.4, "centre_eV": -2.16, "lower_mark_eV": -3.5, "upper_mark_eV": -1.0}}, "shares_within_0.3_eV_of_the_valence_band_top_percent": {"Pu 5f": 56, "F 2p": 42, "the rest": 2}, "shares_within_0.3_eV_of_the_conduction_band_bottom_percent": {"Pu 5f": 99, "the rest": 1}, "shares_of_the_highest_filled_state_percent": {"Pu 5f": 51, "F 2p": 48, "the rest": 2}, "shares_of_the_lowest_empty_state_percent": {"Pu 5f": 98, "the rest": 1}, "other_spins_edge_below_the_valence_band_top_eV": 0.85, "other_spins_edge_above_the_conduction_band_bottom_eV": 0.35, "top_and_bottom_have_opposite_spins": false}, "ground_state": {"method": "r²SCAN+U", "program": "dft", "energy_above_hull_meV_per_atom": 0, "magnetic_order": "ferromagnetic", "kind_of_order_is_decided_in_this_method": false}, "notes_on_the_results": {"notes": ["The remaining notes are on the crystal's structure and ground state.", "The ground state's moments on plutonium are the spins alone, without the orbital moments that spin–orbit coupling brings. The real moments on plutonium, and their order, may be quite different, or they may vanish.", "The magnetic order is undecided, since the lowest states are too close to rank with confidence.", "The electrons with a U may settle in several states, and this is the lowest that a search found in this cell."]}, "run_times": {"this_property": ["r²SCAN+U single point with density of states (8 atoms, 6×6×6 k-mesh, 13×13×13 k-mesh for the density of states, spin-polarised): 34 s on 16 vCPUs (Intel Xeon)."]}}